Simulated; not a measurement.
{"material": "amorphous Ga₀.₉Si₀.₁O₁.₅₅ on Si", "family": "amorphous insulators on silicon, germanium and other cubic channels", "design": {"channel": "Si", "host": "Ga", "guest": "Si", "share": 0.1, "nitrogen": 0}, "what": "one cell of amorphous Ga₀.₉Si₀.₁O₁.₅₅", "formula": "Ga44O76Si5", "method": "Quenched from the melt with the learned potential PET-MAD, which also gave the vibrations, and relaxed with its cell in r²SCAN (our DFT code). The gap with vibrations is from one snapshot, so its difference from the gap at rest is noisy. A gap is at Γ. It passes over one filled level for every 20 anions, and up to as many empty ones that are spread over fewer than ten atoms. The optical permittivity is from r²SCAN in VASP.", "check_against_measurements": {"summary": "This method failed its check, against internal photoemission from one group on 12 channels and photoemission from seven groups on silicon. Between channels, a change in the insulator's conduction edge over the channel's valence edge was 0.68 eV off (root mean square), where 0.5 was allowed and predicting no change gives 0.70. A change of insulator was 0.69 eV off for electrons, against 0.64, and 0.87 for holes, against 0.92. Without silica, both were about twice as far off as predicting no change. Against internal photoemission, the conduction edges of insulators other than silica lay 0.5 eV too low on silicon, on average, and 0.5 eV too high on germanium. Barriers for holes were 0.7 eV too high on average, and Al₂O₃'s and HfO₂'s on silicon 0.9 to 2.3 eV too high. Nine of the alloy channels weren't compared, SiGe among them. The channel's gap, which the barrier for electrons subtracts, is unchecked, as are the density, the permittivity and the bonds.", "properties": {}}, "caveats": ["By our own rule, a cell is partly crystallised if its cations' strongest Bragg peak is over half a perfect crystal's. Glassy ones have 0.15 to 0.4 of it, and some lie between.", "The hybrid's gaps of these glasses can miss those of real films by about 2 eV either way. Silica's is 9.9 eV against a measured 8.9 (Afanas'ev and Stesmans, 2000)."], "quench_ps": 14.4, "partly_crystallised": false, "density_g_cm3": 4.234, "optical_permittivity_zz": 2.952, "gap_ev": {"r2scan": 2.744, "hse06": 3.899, "dielectric_dependent_pbe0": 5.545, "dielectric_dependent_pbe0_with_vibrations": 5.358}, "cations": {"Ga": {"anions_around": 4.386, "median_bond_angstrom": 1.879}, "Si": {"anions_around": 4.0, "median_bond_angstrom": 1.632}}, "largest_force_left_ev_angstrom": 0.031, "structure_from_learned_potential": {"lattice_angstrom": [[12.035, 0.0, 0.0], [0.0, 12.035, 0.0], [0.0, 0.0, 12.035]], "sites_fractional": [["O", 0.4875, 0.5756, 0.1051], ["O", 0.2672, 0.7422, 0.7067], ["Si", 0.5924, 0.2364, 0.258], ["O", 0.9333, 0.0677, 0.1302], ["Ga", 0.5701, 0.0805, 0.451], ["O", 0.9215, 0.4176, 0.2712], ["O", 0.8435, 0.0777, 0.3139], ["Ga", 0.8103, 0.1526, 0.1687], ["Ga", 0.9602, 0.3813, 0.834], ["O", 0.2989, 0.3367, 0.3965], ["O", 0.4077, 0.761, 0.3133], ["O", 0.9603, 0.7247, 0.0295], ["Ga", 0.9657, 0.4633, 0.5853], ["Ga", 0.5087, 0.8753, 0.3028], ["O", 0.7496, 0.7253, 0.6182], ["Ga", 0.0823, 0.167, 0.8608], ["O", 0.2803, 0.5828, 0.0425], ["Si", 0.3783, 0.5034, 0.0813], ["O", 0.5784, 0.8055, 0.8084], ["Ga", 0.3489, 0.0403, 0.4695], ["O", 0.4386, 0.7392, 0.5465], ["O", 0.826, 0.5221, 0.0636], ["O", 0.8578, 0.8319, 0.2707], ["Ga", 0.3118, 0.4778, 0.3281], ["O", 0.5862, 0.5504, 0.6901], ["O", 0.8066, 0.4067, 0.855], ["Ga", 0.9779, 0.195, 0.6246], ["O", 0.981, 0.3455, 0.6804], ["O", 0.5702, 0.1149, 0.3048], ["O", 0.2046, 0.7982, 0.4508], ["O", 0.9219, 0.0552, 0.5664], ["Ga", 0.2262, 0.226, 0.3094], ["Ga", 0.04, 0.572, 0.3482], ["O", 0.2595, 0.2063, 0.1694], ["O", 0.9749, 0.1202, 0.7614], ["O", 0.3982, 0.6217, 0.8466], ["Ga", 0.4716, 0.8983, 0.8867], ["Ga", 0.3699, 0.2738, 0.1006], ["O", 0.8186, 0.696, 0.8394], ["O", 0.6908, 0.0917, 0.5297], ["Ga", 0.7369, 0.3176, 0.9596], ["O", 0.5581, 0.9938, 0.9647], ["Ga", 0.8895, 0.8187, 0.9194], ["O", 0.0129, 0.6408, 0.2141], ["O", 0.2975, 0.9647, 0.59], ["O", 0.0367, 0.7376, 0.8087], ["Ga", 0.7264, 0.7923, 0.7558], ["O", 0.4965, 0.4023, 0.5565], ["Ga", 0.3092, 0.8042, 0.5751], ["O", 0.7251, 0.2618, 0.2537], ["Ga", 0.5829, 0.4767, 0.3461], ["O", 0.6518, 0.6143, 0.9457], ["Ga", 0.049, 0.8227, 0.4623], ["Ga", 0.8044, 0.5598, 0.9087], ["O", 0.1894, 0.8014, 0.9772], ["O", 0.4713, 0.3838, 0.7734], ["O", 0.0599, 0.9046, 0.1636], ["O", 0.4014, 0.1672, 0.9849], ["O", 0.124, 0.1414, 0.5729], ["O", 0.9646, 0.8313, 0.59], ["O", 0.1066, 0.9393, 0.723], ["Ga", 0.6725, 0.9444, 0.0574], ["Ga", 0.2597, 0.7297, 0.3198], ["O", 0.9773, 0.5319, 0.8568], ["O", 0.4419, 0.1584, 0.5091], ["O", 0.6289, 0.4164, 0.0079], ["Ga", 0.8215, 0.1101, 0.461], ["Ga", 0.5217, 0.3667, 0.9095], ["O", 0.8972, 0.25, 0.4903], ["O", 0.3419, 0.9598, 0.8449], ["O", 0.0051, 0.9249, 0.9218], ["Ga", 0.9706, 0.3248, 0.378], ["Si", 0.478, 0.4694, 0.6717], ["O", 0.1868, 0.5673, 0.7947], ["Ga", 0.2963, 0.0876, 0.9111], ["Ga", 0.8035, 0.3992, 0.179], ["Ga", 0.311, 0.7303, 0.0363], ["O", 0.6697, 0.4696, 0.223], ["O", 0.2033, 0.5833, 0.345], ["O", 0.5228, 0.2444, 0.1407], ["O", 0.8302, 0.2841, 0.0744], ["Si", 0.3052, 0.6184, 0.75], ["O", 0.3593, 0.5361, 0.6567], ["O", 0.609, 0.8908, 0.189], ["Ga", 0.5034, 0.6826, 0.4256], ["Ga", 0.9363, 0.959, 0.253], ["O", 0.6286, 0.5798, 0.448], ["Ga", 0.4326, 0.3036, 0.4692], ["Ga", 0.0922, 0.085, 0.4333], ["O", 0.4478, 0.7822, 0.989], ["O", 0.3387, 0.4252, 0.1873], ["O", 0.7285, 0.6724, 0.1727], ["Ga", 0.5289, 0.6797, 0.8922], ["O", 0.7791, 0.8568, 0.0162], ["O", 0.0444, 0.2969, 0.9182], ["O", 0.1518, 0.0849, 0.976], ["O", 0.2302, 0.7564, 0.1746], ["O", 0.2244, 0.1521, 0.786], ["O", 0.8342, 0.5374, 0.5636], ["O", 0.0749, 0.2155, 0.3454], ["O", 0.2407, 0.0855, 0.3782], ["Ga", 0.1277, 0.8514, 0.8481], ["Ga", 0.715, 0.7944, 0.2607], ["Ga", 0.0436, 0.0023, 0.0473], ["O", 0.6158, 0.2348, 0.9051], ["Ga", 0.1999, 0.0492, 0.6762], ["O", 0.5386, 0.3258, 0.35], ["O", 0.0195, 0.5943, 0.6515], ["O", 0.6143, 0.7866, 0.3757], ["O", 0.6914, 0.0944, 0.0894], ["O", 0.4441, 0.5443, 0.3606], ["O", 0.0333, 0.9549, 0.3843], ["O", 0.9833, 0.6839, 0.4402], ["Ga", 0.8775, 0.6547, 0.1377], ["Ga", 0.689, 0.5848, 0.5868], ["O", 0.0374, 0.4481, 0.4498], ["O", 0.8321, 0.9021, 0.778], ["Ga", 0.5582, 0.1412, 0.0128], ["Ga", 0.9459, 0.9591, 0.6906], ["Ga", 0.9024, 0.6885, 0.5812], ["Ga", 0.6407, 0.5575, 0.0926], ["Si", 0.0593, 0.6103, 0.7828], ["Ga", 0.087, 0.7613, 0.1117], ["O", 0.4705, 0.9627, 0.4218], ["O", 0.3961, 0.3925, 0.9989]]}, "structure_after_r2scan": {"lattice_angstrom": [[11.663, 0.005, -0.009], [0.005, 12.23, -0.078], [-0.009, -0.078, 12.164]], "sites_fractional": [["O", 0.48, 0.5738, 0.1041], ["O", 0.271, 0.7434, 0.7065], ["Si", 0.5934, 0.2398, 0.2601], ["O", 0.9324, 0.0677, 0.1294], ["Ga", 0.5713, 0.0818, 0.4479], ["O", 0.9257, 0.4217, 0.2778], ["O", 0.8471, 0.0818, 0.3142], ["Ga", 0.8115, 0.1556, 0.1699], ["Ga", 0.9629, 0.3872, 0.8315], ["O", 0.2965, 0.3345, 0.3942], ["O", 0.4092, 0.7559, 0.3149], ["O", 0.9591, 0.7247, 0.028], ["Ga", 0.9728, 0.4671, 0.5886], ["Ga", 0.5089, 0.8709, 0.3059], ["O", 0.7474, 0.7225, 0.617], ["Ga", 0.0797, 0.1695, 0.8588], ["O", 0.2701, 0.5795, 0.0379], ["Si", 0.3685, 0.5003, 0.0794], ["O", 0.5761, 0.8058, 0.8081], ["Ga", 0.3467, 0.0388, 0.4705], ["O", 0.4436, 0.7391, 0.5458], ["O", 0.8299, 0.5185, 0.0615], ["O", 0.8619, 0.8376, 0.271], ["Ga", 0.3084, 0.4732, 0.3275], ["O", 0.5895, 0.5439, 0.6933], ["O", 0.8054, 0.4092, 0.8555], ["Ga", 0.9839, 0.2007, 0.6254], ["O", 0.989, 0.3507, 0.6809], ["O", 0.5708, 0.1205, 0.3054], ["O", 0.2038, 0.7923, 0.4499], ["O", 0.9379, 0.0565, 0.5553], ["Ga", 0.2215, 0.2197, 0.3132], ["Ga", 0.0317, 0.5661, 0.3446], ["O", 0.255, 0.2051, 0.1736], ["O", 0.9727, 0.123, 0.7556], ["O", 0.4015, 0.6222, 0.8465], ["Ga", 0.4676, 0.895, 0.8906], ["Ga", 0.3652, 0.2752, 0.1042], ["O", 0.8164, 0.6977, 0.837], ["O", 0.6941, 0.0879, 0.5293], ["Ga", 0.7379, 0.3223, 0.9608], ["O", 0.5519, 0.9947, 0.9672], ["Ga", 0.8909, 0.818, 0.9169], ["O", 0.0119, 0.6401, 0.2142], ["O", 0.3001, 0.962, 0.5901], ["O", 0.0385, 0.743, 0.8103], ["Ga", 0.7267, 0.7933, 0.7514], ["O", 0.4956, 0.3981, 0.5599], ["Ga", 0.3096, 0.8028, 0.5738], ["O", 0.7305, 0.265, 0.2562], ["Ga", 0.5849, 0.4762, 0.3463], ["O", 0.6545, 0.6128, 0.9496], ["Ga", 0.0433, 0.8202, 0.4529], ["Ga", 0.8058, 0.5622, 0.9067], ["O", 0.1924, 0.7992, 0.9783], ["O", 0.4659, 0.3835, 0.7745], ["O", 0.0641, 0.9077, 0.159], ["O", 0.3985, 0.168, 0.9892], ["O", 0.1345, 0.1456, 0.5766], ["O", 0.9639, 0.8319, 0.5836], ["O", 0.1083, 0.9412, 0.7243], ["Ga", 0.6691, 0.9458, 0.0607], ["Ga", 0.2574, 0.7223, 0.3194], ["O", 0.9753, 0.5372, 0.854], ["O", 0.4406, 0.1585, 0.5073], ["O", 0.6245, 0.418, 0.0073], ["Ga", 0.8252, 0.1131, 0.4597], ["Ga", 0.5158, 0.3643, 0.9095], ["O", 0.8937, 0.2532, 0.4974], ["O", 0.3296, 0.9531, 0.8528], ["O", 0.0076, 0.9243, 0.9216], ["Ga", 0.969, 0.3272, 0.3856], ["Si", 0.4772, 0.4659, 0.6736], ["O", 0.1878, 0.5714, 0.7956], ["Ga", 0.2945, 0.0864, 0.9143], ["Ga", 0.809, 0.4013, 0.178], ["Ga", 0.313, 0.7227, 0.0381], ["O", 0.6709, 0.47, 0.2219], ["O", 0.1991, 0.5795, 0.3432], ["O", 0.5225, 0.2489, 0.1442], ["O", 0.8311, 0.2857, 0.0759], ["Si", 0.308, 0.6213, 0.7491], ["O", 0.359, 0.5373, 0.6564], ["O", 0.6078, 0.8896, 0.1902], ["Ga", 0.5068, 0.6812, 0.4244], ["Ga", 0.9404, 0.963, 0.2518], ["O", 0.6316, 0.578, 0.4483], ["Ga", 0.4316, 0.302, 0.47], ["Ga", 0.0843, 0.0822, 0.4427], ["O", 0.4509, 0.7803, 0.9909], ["O", 0.3303, 0.4247, 0.1854], ["O", 0.7276, 0.6714, 0.1702], ["Ga", 0.534, 0.6823, 0.8928], ["O", 0.7742, 0.8593, 0.0084], ["O", 0.0438, 0.2996, 0.9143], ["O", 0.1469, 0.092, 0.9763], ["O", 0.232, 0.7513, 0.1754], ["O", 0.2282, 0.1502, 0.7887], ["O", 0.836, 0.535, 0.5643], ["O", 0.0676, 0.2121, 0.354], ["O", 0.2365, 0.0829, 0.3797], ["Ga", 0.137, 0.8547, 0.8485], ["Ga", 0.7183, 0.7931, 0.2569], ["Ga", 0.0432, 0.003, 0.0453], ["O", 0.6149, 0.2362, 0.9087], ["Ga", 0.2039, 0.0495, 0.678], ["O", 0.5408, 0.3278, 0.3533], ["O", 0.0219, 0.6004, 0.6522], ["O", 0.6198, 0.7839, 0.3745], ["O", 0.6891, 0.0941, 0.0931], ["O", 0.4426, 0.5428, 0.3595], ["O", 0.0385, 0.9518, 0.3803], ["O", 0.978, 0.6805, 0.4371], ["Ga", 0.8795, 0.6491, 0.1332], ["Ga", 0.6885, 0.5818, 0.588], ["O", 0.0408, 0.4483, 0.4534], ["O", 0.8333, 0.9029, 0.7709], ["Ga", 0.5581, 0.1424, 0.0139], ["Ga", 0.9485, 0.9573, 0.683], ["Ga", 0.9028, 0.6885, 0.5775], ["Ga", 0.6377, 0.555, 0.0931], ["Si", 0.0588, 0.6172, 0.7829], ["Ga", 0.0884, 0.7657, 0.108], ["O", 0.4716, 0.9641, 0.4184], ["O", 0.3873, 0.3894, 0.9992]]}, "run_times": ["r²SCAN and HSE06 on the channel's crystal in our DFT code (8 atoms): 26 s on 16 vCPUs (Intel Xeon).", "melt, quench and vibrations of the glass with PET-MAD, 6 runs (125 atoms): 2,671 to 3,158 s each on 4 vCPUs (AMD EPYC).", "r²SCAN relaxation of the glass in our DFT code, 6 runs (125 atoms): 157 to 601 s each on 16 vCPUs (AMD EPYC, Intel Xeon).", "levels of the glass in our DFT code, once with HSE06 and twice with dielectric-dependent PBE0, 6 runs (125 atoms): 372 to 672 s each on 16 vCPUs (AMD EPYC).", "melt and quench of the insulator on the channel with PET-MAD, 10 runs (239 atoms): 637 to 1,332 s each on 16 vCPUs (AMD EPYC, Intel Xeon).", "r²SCAN relaxation of the stack in our DFT code, 10 runs (239 atoms): 122 to 452 s each on 16 vCPUs (AMD EPYC, Intel Xeon)."]}